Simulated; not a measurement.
{"formula": "Pd4Cu5Si", "space_group": "P-1", "property": "plasma frequency and Fermi velocity", "method": {"name": "r²SCAN", "program": "The DFT code and BoltzTraP2 26.3.1", "known_error": "In our tests on 28 metals, its plasma frequencies missed the measured ones by 13% in the median and were mostly too high, most of all in the magnets Fe and FeSn, at 1.7 and 2.6 times the measured."}, "notes": ["BoltzTraP2 interpolated the bands from 2185 irreducible k-points. The sums over the Fermi surface are at 300 K, without spin–orbit coupling. The plasma frequency is Drude's, unscreened. All electrons are taken to have one mean free path λ, which isn't calculated. Correlations that make electrons heavier are left out."], "values": {"plasma_frequency_eV": 5.26, "rms_fermi_velocity_1e5_m_per_s": 7.26, "resistivity_times_mean_free_path_1e-16_ohm_m2": 13.6, "lowest_plasma_frequency_eV": 4.21, "highest_plasma_frequency_eV": 6.34, "resistivity_times_mean_free_path_along_best_axis_1e-16_ohm_m2": 9.66, "resistivity_times_mean_free_path_along_worst_axis_1e-16_ohm_m2": 19.5}, "structure": {"cell": {"a": 4.382, "b": 5.248, "c": 6.042, "alpha": 75.79, "beta": 74.54, "gamma": 80.68}, "sites": [["Pd", "2i", 0.1782, 0.7809, 0.6224], ["Pd", "2i", 0.3665, 0.5968, 0.1968], ["Cu", "1a", 0, 0, 0], ["Cu", "2i", 0.2237, 0.2786, 0.6052], ["Cu", "2i", 0.4085, 0.0825, 0.2001], ["Si", "1c", 0, 0.5, 0]], "relaxed_in": "r²SCAN", "starting_structure": "a calculated one from the Alexandria database"}, "ground_state": {"method": "r²SCAN", "program": "dft", "energy_above_hull_meV_per_atom": 32, "magnetic_order": "none"}, "notes_on_the_results": {"notes": ["The plasma frequency is 6.34 eV at 15° from a, 5.01 at 10° from c and 4.21 at 14° from the normal to the ac plane, with a root mean square of 5.26. On their own k-mesh, these sums have 0.26 states per eV and atom at the Fermi level.", "The resistivity times λ is 9.66 × 10⁻¹⁶ Ω m² at 13° from a, 15.3 at 10° from the normal to the ab plane and 19.5 at 12° from the normal to the ac plane, with a harmonic mean of 13.6."]}, "run_times": {"this_property": ["r²SCAN single point with band energies, 7 runs (10 atoms, 378 k-points): from 18 s (bands at 309 k-points) to 26 s (bands at 320 k-points) on 16 vCPUs, summing to 2.6 min.", "BoltzTraP2, band interpolation and Boltzmann transport, 3 runs (10 atoms, 5 bands): from 7 s (309 irreducible k-points) to 22 s (2,185 irreducible k-points) on 4 vCPUs (Intel Xeon), summing to 38 s.", "Together these used 44 vCPU-minutes."]}}